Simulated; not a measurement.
{"material": "PbZr₀.₇₅Ti₀.₂₅O₃/KTaO₃ on Sr₀.₅Pb₀.₅HfO₃(001)", "family": "junctions of perovskite oxides", "design": {"substrate": "Sr0.5Pb0.5HfO3", "face": "001", "first": "PbZr0.75Ti0.25O3", "second": "KTaO3"}, "junction": "PbZr₀.₇₅Ti₀.₂₅O₃/KTaO₃ on Sr₀.₅Pb₀.₅HfO₃(001)", "structure": "perovskite", "substrate": "Sr₀.₅Pb₀.₅HfO₃", "face": "(001)", "method": {"program": "dft", "version": "0.2.0 for most permittivities and relaxations of superlattices", "settings": "PAW at 520 eV. Each layer is relaxed in r²SCAN as a strained bulk crystal. Its band edges are those of a dielectric-dependent hybrid, which is PBE0 with its share of exact exchange set once to the inverse of the layer's electronic permittivity in r²SCAN. r²SCAN adds the shifts from a finer k-mesh and from spin–orbit coupling. The potentials at the atoms of an r²SCAN superlattice line up the two layers, whose middles are held while the interfaces relax, and the barriers are the mean of its two interfaces'."}, "check_against_measurements": {"summary": "The barrier for holes was compared with five measured junctions (Schafranek et al., 2011; Treske et al., 2015; Baniecki et al., 2017; Kim et al., 2019; Hoffmann et al., 2026), which are too few for a verdict. Two of the five are photoemission values that their authors think 0.3 and 0.4 eV too small, and two more junctions were left out since laboratories disagree. Its mean error was 0.58 eV in a value, more than the measured values' mean size of 0.34 eV, and 0.43 eV in a change between two junctions, which beats predicting no change (0.73 eV) only through one of the five. Two barriers calculated as 1.1 eV were measured as 0.16 and 0.30 eV, and one calculated as −0.54 eV as 0.15 eV. HSE06, which hadn't been chosen beforehand, did better on the same five, with 0.37 eV in a value and 0.16 eV in a change. The barrier for electrons did worse than predicting no change, with a mean error of 1.2 eV on six junctions, whose values were derived from valence offsets and gaps, or from tunnelling fits that their authors call underestimates (Kim et al., 2017 and 2019; Cho et al., 2021). Alloys and the gaps are unchecked.", "properties": {"barrier for holes": {"bar": "missed, with too few cases, an error in a change of 0.43 eV, against a bar of 0.35 and 0.73 for predicting no change, and an error in a value of 0.58 eV, against a bar of 0.17", "least_change_taken_as_resolved": "0.75 eV"}}, "failed": {"barrier for electrons": "an error in a change of 0.83 eV, against a bar of 0.13 and 0.27 for predicting no change"}}, "warnings": "An alloy is one small ordered cell, the interfaces are undoped, and the atoms don't vibrate. Whether a layer could be grown, or would relax its strain, separate or take another structure, is untested. Each bulk layer keeps a centre of inversion, so a ferroelectric is calculated unpolarised. The superlattice's free planes can polarise. In five junctions with a titanate, barring their moves in the plane changed the r²SCAN line-up by up to 0.05 eV. Relaxed in the DFT code's r²SCAN, eleven alloys' lattice constants lay from 0.1% below to 0.8% above the interpolated ones, so an alloy's strains can be out by that much. Two B cations in equal amounts are in rock-salt order, whose gap may be far from a random alloy's. The layers share an AO plane at one interface and a BO₂ plane at the other, and the barriers are the mean of the two. Those planes leave no charge even where the cations' valences differ, so any electron gas is left out.", "definitions": "The barrier for electrons is the second layer's conduction edge less the first's, and that for holes is the first's valence edge less the second's. Of the four methods, the last is the result, and the only one that the check against measurements speaks of. The substrate only sets the lattice in the plane. Strain is positive under tension, against a lattice that in an alloy is interpolated linearly between calculated ones.", "barriers_from_the_first_layer_into_the_second_eV": {"r²SCAN": {"electrons": -0.414, "holes": 0.442}, "HSE06": {"electrons": -0.578, "holes": 0.686}, "dielectric-dependent hybrid": {"electrons": -0.397, "holes": 0.825}, "that hybrid with spin–orbit coupling": {"electrons": -0.497, "holes": 0.819}}, "calculated_alignment": "staggered (type II)", "layers": [{"material": "PbZr₀.₇₅Ti₀.₂₅O₃", "is_an_ordered_model_of_an_alloy": true, "strains_along_the_cell_vectors_in_the_plane_percent": [0.38, 0.38], "principal_strains_in_the_plane_percent": [0.38, 0.38], "strain_along_the_growth_percent": -0.13, "mean_bonds_A": {"Zr–O": 2.103, "Ti–O": 1.998}, "mean_B_O_B_angles_degrees": {"in the plane": 160.7, "across the plane": 161.1}, "electronic_permittivity_r2scan": 6.32, "share_of_exact_exchange": 0.158, "orbitals_of_the_edges_r2scan": {"valence": {"O 2p": 0.769, "Pb 6s": 0.225}, "conduction": {"O 2p": 0.014, "Zr 4d": 0.228, "Ti 3d": 0.732, "Pb 6p": 0.024}}, "gap_eV": {"r²SCAN": 2.401, "HSE06": 3.259, "dielectric-dependent hybrid": 3.251, "that hybrid with spin–orbit coupling": 3.223}, "structure_before_relaxing_A": {"symbols": ["O", "O", "O", "O", "O", "O", "O", "O", "O", "O", "O", "O", "Zr", "Zr", "Zr", "Ti", "Pb", "Pb", "Pb", "Pb"], "cell": [[5.797, 0.0, 0.0], [0.0, 5.797, 0.0], [0.0, 0.0, 8.149387]], "positions": [[1.304325, 1.594175, -0.203712], [4.202825, 1.304325, 0.203712], [1.594175, 4.492675, -0.203712], [4.492675, 4.202825, 0.203712], [0.289883, 0.0, 2.037347], [2.608617, 2.8985, 2.037347], [1.304325, 1.594175, 4.278405], [4.202825, 1.304325, 3.870982], [1.594175, 4.492675, 4.278405], [4.492675, 4.202825, 3.870982], [-0.289883, 0.0, 6.11204], [3.188383, 2.8985, 6.11204], [0.0, 0.0, 0.0], [2.8985, 2.8985, 0.0], [0.0, 0.0, 4.074693], [2.8985, 2.8985, 4.074693], [2.8985, 0.0, 2.037347], [0.0, 2.8985, 2.037347], [2.8985, 0.0, 6.11204], [0.0, 2.8985, 6.11204]]}, "structure_after_relaxing_A": {"symbols": ["O", "O", "O", "O", "O", "O", "O", "O", "O", "O", "O", "O", "Zr", "Zr", "Zr", "Ti", "Pb", "Pb", "Pb", "Pb"], "cell": [[5.797, 0.0, 0.0], [0.0, 5.797, 0.0], [0.013156, -0.019642, 8.15699]], "positions": [[1.203441, 1.691686, 7.899638], [4.086524, 1.192434, 0.250538], [1.723632, 4.584925, 7.906452], [4.606715, 4.085673, 0.257352], [0.363561, 0.016243, 2.046123], [2.585918, 2.916162, 2.115536], [1.448313, 1.534235, 4.321882], [4.256656, 1.434188, 3.839728], [1.5535, 4.343171, 4.317262], [4.361843, 4.243123, 3.835109], [5.446595, -0.035884, 6.110867], [3.224238, 2.861196, 6.041454], [0.0, 0.0, -0.0], [2.8985, 2.8985, 0.0], [0.006578, -0.009821, 4.078495], [2.905078, 2.888679, 4.078495], [2.913702, -0.046538, 2.103045], [-0.031249, 2.869545, 2.107887], [2.896454, 0.026896, 6.053945], [0.044405, 2.907813, 6.049103]]}}, {"material": "KTaO₃", "is_an_ordered_model_of_an_alloy": false, "strains_along_the_cell_vectors_in_the_plane_percent": [2.73, 2.73], "principal_strains_in_the_plane_percent": [2.73, 2.73], "strain_along_the_growth_percent": -0.9, "mean_bonds_A": {"Ta–O": 2.025}, "mean_B_O_B_angles_degrees": {"in the plane": 180.0, "across the plane": 180.0}, "electronic_permittivity_r2scan": 5.0, "share_of_exact_exchange": 0.2, "orbitals_of_the_edges_r2scan": {"valence": {"O 2p": 1.0}, "conduction": {"Ta 5d": 1.0}}, "gap_eV": {"r²SCAN": 2.429, "HSE06": 3.367, "dielectric-dependent hybrid": 3.678, "that hybrid with spin–orbit coupling": 3.545}, "structure_before_relaxing_A": {"symbols": ["O", "O", "O", "O", "O", "O", "O", "O", "O", "O", "O", "O", "Ta", "Ta", "Ta", "Ta", "K", "K", "K", "K"], "cell": [[5.797, 0.0, 0.0], [0.0, 5.797, 0.0], [0.0, 0.0, 7.85212]], "positions": [[1.304325, 1.594175, -0.196313], [4.202825, 1.304325, 0.196313], [1.594175, 4.492675, -0.196313], [4.492675, 4.202825, 0.196313], [0.289835, 0.0, 1.96303], [2.608665, 2.8985, 1.96303], [1.304325, 1.594175, 4.122373], [4.202825, 1.304325, 3.729747], [1.594175, 4.492675, 4.122373], [4.492675, 4.202825, 3.729747], [-0.289835, 0.0, 5.88909], [3.188335, 2.8985, 5.88909], [0.0, 0.0, 0.0], [2.8985, 2.8985, 0.0], [0.0, 0.0, 3.92606], [2.8985, 2.8985, 3.92606], [2.8985, 0.0, 1.96303], [0.0, 2.8985, 1.96303], [2.8985, 0.0, 5.88909], [0.0, 2.8985, 5.88909]]}, "structure_after_relaxing_A": {"symbols": ["O", "O", "O", "O", "O", "O", "O", "O", "O", "O", "O", "O", "Ta", "Ta", "Ta", "Ta", "K", "K", "K", "K"], "cell": [[5.797, 0.0, 0.0], [0.0, 5.797, 0.0], [0.0, 0.0, 7.907867]], "positions": [[1.449407, 1.449094, 7.908088], [4.347907, 1.449406, -0.000222], [1.449093, 4.347594, 7.908088], [4.347593, 4.347906, -0.000222], [-8.1e-05, 0.000117, 1.976967], [2.898581, 2.898617, 1.976967], [1.449407, 1.449094, 3.953712], [4.347907, 1.449406, 3.954155], [1.449093, 4.347594, 3.953712], [4.347593, 4.347906, 3.954155], [5.797081, -0.000117, 5.9309], [2.898419, 2.898383, 5.9309], [-0.0, 0.0, 0.0], [2.8985, 2.8985, 0.0], [-0.0, 0.0, 3.953933], [2.8985, 2.8985, 3.953933], [2.898757, 0.00033, 1.976967], [-0.000257, 2.89883, 1.976967], [2.898243, -0.00033, 5.9309], [0.000257, 2.89817, 5.9309]]}}], "superlattice": {"thicknesses_A": {"KTaO₃": 21.7, "PbZr₀.₇₅Ti₀.₂₅O₃": 26.5}, "atoms_held": [1, 3, 6, 8, 11, 14, 17, 20, 23, 26, 29, 31, 34, 36, 39, 42, 45, 48, 51, 53, 56, 59, 63, 66, 70, 73, 76, 79, 82, 85, 89, 92, 95, 98, 102, 105, 108, 111, 115, 118], "structure_before_relaxing_A": {"symbols": ["O", "O", "O", "O", "O", "O", "O", "O", "O", "O", "O", "O", "O", "O", "O", "O", "O", "O", "O", "O", "O", "O", "O", "O", "O", "O", "O", "O", "O", "O", "O", "O", "O", "Ta", "Ta", "Ta", "Ta", "Ta", "Ta", "Ta", "Ta", "Ta", "Ta", "Ta", "K", "K", "K", "K", "K", "K", "K", "K", "K", "K", "K", "O", "O", "O", "O", "O", "O", "O", "O", "O", "O", "O", "O", "O", "O", "O", "O", "O", "O", "O", "O", "O", "O", "O", "O", "O", "O", "O", "O", "O", "O", "O", "O", "O", "O", "O", "O", "O", "O", "O", "Zr", "Zr", "Zr", "Zr", "Zr", "Zr", "Zr", "Zr", "Zr", "Zr", "Ti", "Ti", "Ti", "Pb", "Pb", "Pb", "Pb", "Pb", "Pb", "Pb", "Pb", "Pb", "Pb", "Pb", "Pb", "Pb"], "cell": [[5.797, 0.0, 0.0], [0.0, 5.797, 0.0], [0.042757, -0.063837, 48.256852]], "positions": [[1.449407, 1.449094, 0.000221], [1.449407, 1.449094, 7.908088], [1.449407, 1.449094, 15.815955], [4.347907, 1.449406, 7.907645], [4.347907, 1.449406, 15.815512], [1.449093, 4.347594, 0.000221], [1.449093, 4.347594, 7.908088], [1.449093, 4.347594, 15.815955], [4.347593, 4.347906, 7.907645], [4.347593, 4.347906, 15.815512], [5.796919, 0.000117, 1.976967], [5.796919, 0.000117, 9.884834], [5.796919, 0.000117, 17.792701], [2.898581, 2.898617, 1.976967], [2.898581, 2.898617, 9.884834], [2.898581, 2.898617, 17.792701], [1.449407, 1.449094, 3.953712], [1.449407, 1.449094, 11.861579], [1.449407, 1.449094, 19.769446], [4.347907, 1.449406, 3.954155], [4.347907, 1.449406, 11.862022], [4.347907, 1.449406, 19.769889], [1.449093, 4.347594, 3.953712], [1.449093, 4.347594, 11.861579], [1.449093, 4.347594, 19.769446], [4.347593, 4.347906, 3.954155], [4.347593, 4.347906, 11.862022], [4.347593, 4.347906, 19.769889], [5.797081, -0.000117, 5.9309], [5.797081, -0.000117, 13.838767], [2.898419, 2.898383, 5.9309], [2.898419, 2.898383, 13.838767], [2.898419, 2.898383, 21.746634], [-0.0, -0.0, 0.0], [5.797, -0.0, 7.907867], [5.797, -0.0, 15.815734], [2.8985, 2.8985, 7.907867], [2.8985, 2.8985, 15.815734], [5.797, -0.0, 3.953933], [5.797, -0.0, 11.8618], [5.797, -0.0, 19.769667], [2.8985, 2.8985, 3.953933], [2.8985, 2.8985, 11.8618], [2.8985, 2.8985, 19.769667], [2.898757, 0.00033, 1.976967], [2.898757, 0.00033, 9.884834], [2.898757, 0.00033, 17.792701], [5.796743, 2.89883, 1.976967], [5.796743, 2.89883, 9.884834], [5.796743, 2.89883, 17.792701], [2.898243, -0.00033, 5.9309], [2.898243, -0.00033, 13.838767], [5.797257, 2.89817, 5.9309], [5.797257, 2.89817, 13.838767], [5.797257, 2.89817, 21.746634], [1.193574, 1.706417, 23.52853], [1.20673, 1.686775, 31.68552], [1.219886, 1.667133, 39.84251], [4.089813, 1.187523, 24.03642], [4.102969, 1.167881, 32.19341], [4.116125, 1.148239, 40.3504], [4.086524, 1.192434, 0.250538], [1.713765, 4.599656, 23.535344], [1.726921, 4.580014, 31.692334], [1.740077, 4.560372, 39.849324], [4.610004, 4.080762, 24.043234], [4.62316, 4.06112, 32.200224], [4.636316, 4.041478, 40.357214], [4.606715, 4.085673, 0.257352], [0.36685, 0.011332, 25.832005], [0.380006, -0.00831, 33.988995], [0.393162, -0.027952, 42.145985], [2.589207, 2.911251, 25.901418], [2.602363, 2.891609, 34.058408], [2.615519, 2.871967, 42.215398], [1.451602, 1.529324, 28.107764], [1.464758, 1.509682, 36.264754], [1.477914, 1.49004, 44.421744], [4.259945, 1.429277, 27.62561], [4.273101, 1.409635, 35.7826], [4.286257, 1.389993, 43.93959], [1.556789, 4.33826, 28.103144], [1.569945, 4.318618, 36.260134], [1.583101, 4.298976, 44.417124], [4.365132, 4.238212, 27.620991], [4.378288, 4.21857, 35.777981], [4.391444, 4.198928, 43.934971], [5.436728, -0.021153, 21.739759], [5.449884, 5.756205, 29.896749], [5.46304, 5.736563, 38.053739], [5.476196, 5.716921, 46.210729], [3.227527, 2.856285, 29.827336], [3.240683, 2.836643, 37.984326], [3.253839, 2.817001, 46.141316], [5.800289, -0.004911, 23.785882], [5.813445, -0.024553, 31.942872], [5.826601, -0.044195, 40.099862], [2.901789, 2.893589, 23.785882], [2.914945, 2.873947, 31.942872], [2.928101, 2.854305, 40.099862], [2.8985, 2.8985, -0.0], [5.806867, -0.014732, 27.864377], [5.820023, -0.034374, 36.021367], [5.833179, -0.054016, 44.178357], [2.908367, 2.883768, 27.864377], [2.921523, 2.864126, 36.021367], [2.934679, 2.844484, 44.178357], [2.916991, 5.745551, 25.888927], [2.930147, 5.725909, 34.045917], [2.943303, 5.706267, 42.202907], [5.76904, 2.864634, 25.893769], [5.782196, 2.844992, 34.050759], [5.795352, 2.82535, 42.207749], [2.886587, 0.041627, 21.682837], [2.899743, 0.021985, 29.839827], [2.912899, 0.002343, 37.996817], [2.926055, -0.017299, 46.153807], [0.047694, 2.902902, 29.834985], [0.06085, 2.88326, 37.991975], [0.074006, 2.863618, 46.148965]]}, "structure_after_relaxing_A": {"symbols": ["O", "O", "O", "O", "O", "O", "O", "O", "O", "O", "O", "O", "O", "O", "O", "O", "O", "O", "O", "O", "O", "O", "O", "O", "O", "O", "O", "O", "O", "O", "O", "O", "O", "Ta", "Ta", "Ta", "Ta", "Ta", "Ta", "Ta", "Ta", "Ta", "Ta", "Ta", "K", "K", "K", "K", "K", "K", "K", "K", "K", "K", "K", "O", "O", "O", "O", "O", "O", "O", "O", "O", "O", "O", "O", "O", "O", "O", "O", "O", "O", "O", "O", "O", "O", "O", "O", "O", "O", "O", "O", "O", "O", "O", "O", "O", "O", "O", "O", "O", "O", "O", "Zr", "Zr", "Zr", "Zr", "Zr", "Zr", "Zr", "Zr", "Zr", "Zr", "Ti", "Ti", "Ti", "Pb", "Pb", "Pb", "Pb", "Pb", "Pb", "Pb", "Pb", "Pb", "Pb", "Pb", "Pb", "Pb"], "cell": [[5.797, 0.0, 0.0], [0.0, 5.797, 0.0], [0.042757, -0.063837, 48.256852]], "positions": [[1.427678, 1.354204, -0.174226], [1.449407, 1.449094, 7.908088], [1.428781, 1.418514, 15.799051], [4.347907, 1.449406, 7.907645], [4.32937, 1.476464, 15.804842], [1.38172, 4.349396, -0.103502], [1.449093, 4.347594, 7.908088], [1.428437, 4.376579, 15.803258], [4.347593, 4.347906, 7.907645], [4.328827, 4.317718, 15.809772], [5.823092, -0.014166, 1.978], [5.796919, 0.000117, 9.884834], [5.754208, 0.00596, 17.766392], [2.86421, 2.841918, 2.03491], [2.898581, 2.898617, 9.884834], [2.83395, 2.888015, 17.760268], [1.411326, 1.428752, 3.983497], [1.449407, 1.449094, 11.861579], [1.440932, 1.415676, 19.760413], [4.378957, 1.427159, 3.96607], [4.347907, 1.449406, 11.862022], [4.328815, 1.470997, 19.716468], [1.468292, 4.338499, 3.975372], [1.449093, 4.347594, 11.861579], [1.437595, 4.372841, 19.730369], [4.317163, 4.336864, 3.955059], [4.347593, 4.347906, 11.862022], [4.326607, 4.323425, 19.696002], [5.790323, -0.024346, 5.938079], [5.797081, -0.000117, 13.838767], [2.89974, 2.872081, 5.94446], [2.898419, 2.898383, 13.838767], [2.915034, 2.922724, 21.670692], [-0.02242, 0.050915, 0.023357], [5.797, 0.0, 7.907867], [5.959998, -0.000229, 15.799324], [2.8985, 2.8985, 7.907867], [3.061068, 2.896807, 15.806322], [5.795658, 0.165106, 3.97711], [5.797, 0.0, 11.8618], [5.974312, -0.002856, 19.719562], [2.890509, 3.071926, 3.95944], [2.8985, 2.8985, 11.8618], [3.063735, 2.899128, 19.733611], [2.890599, 0.075053, 1.989767], [2.898757, 0.00033, 9.884834], [2.994286, -0.000185, 17.752628], [5.780804, 2.962167, 1.997789], [5.796743, 2.89883, 9.884834], [5.88849, 2.896095, 17.757084], [2.897817, 0.04854, 5.952962], [2.898243, -0.00033, 13.838767], [5.79283, 2.944814, 5.952819], [5.797257, 2.89817, 13.838767], [5.862459, 2.918443, 21.718871], [1.194834, 1.732872, 23.807943], [1.20673, 1.686775, 31.68552], [1.267497, 1.608465, 39.879948], [4.104439, 1.209536, 23.687194], [4.102969, 1.167881, 32.19341], [4.107543, 1.12271, 40.287526], [4.374025, 1.366124, -0.044787], [1.726, 4.6212, 23.664613], [1.726921, 4.580014, 31.692334], [1.696854, 4.504336, 39.812892], [4.492433, 4.229242, 23.97252], [4.62316, 4.06112, 32.200224], [4.669402, 3.991203, 40.26616], [4.422414, 4.323999, -0.039341], [0.042132, 0.19927, 25.824267], [0.380006, -0.00831, 33.988995], [0.232107, -0.264255, 42.160785], [2.689588, 3.012176, 25.900604], [2.602363, 2.891609, 34.058408], [2.776379, 2.721934, 42.215868], [1.427845, 1.609325, 27.995832], [1.464758, 1.509682, 36.264754], [1.57254, 1.359855, 44.314159], [4.29465, 1.547124, 27.755499], [4.273101, 1.409635, 35.7826], [4.2937, 1.289725, 44.054567], [1.52581, 4.394254, 28.015305], [1.569945, 4.318618, 36.260134], [1.544699, 4.187044, 44.317033], [4.267998, 4.377124, 27.709819], [4.378288, 4.21857, 35.777981], [4.430423, 4.10081, 44.097716], [5.627497, -0.03742, 21.648594], [5.521844, 5.936437, 29.887159], [5.46304, 5.736563, 38.053739], [5.727398, 5.582364, 46.25331], [3.129198, 3.018303, 29.827455], [3.240683, 2.836643, 37.984326], [3.131418, 2.691391, 46.132413], [5.879596, -0.007312, 23.762355], [5.813445, -0.024553, 31.942872], [5.822752, -0.020019, 40.088501], [2.926317, 2.858647, 23.793135], [2.914945, 2.873947, 31.942872], [2.937067, 2.892512, 40.059321], [2.865896, 2.982528, -0.016176], [5.834414, -0.083722, 27.86629], [5.820023, -0.034374, 36.021367], [5.850632, 0.025278, 44.197609], [2.989184, 2.7974, 27.887228], [2.921523, 2.864126, 36.021367], [2.888016, 2.960899, 44.170004], [3.099473, 5.472795, 25.828183], [2.930147, 5.725909, 34.045917], [2.956546, 6.072563, 42.249202], [6.041208, 2.674207, 25.893042], [5.782196, 2.844992, 34.050759], [5.74256, 3.080554, 42.210424], [3.122216, -0.013912, 21.833204], [2.922255, -0.254646, 29.779796], [2.912899, 0.002343, 37.996817], [2.911459, 0.286716, 46.153537], [0.106157, 2.704192, 29.818193], [0.06085, 2.88326, 37.991975], [-0.121658, 3.106773, 46.219487]]}}, "run_times": ["r²SCAN relaxation of a strained layer in the DFT code, 4 runs (20 atoms): 20 to 68 s each on 16 vCPUs (AMD EPYC, Intel Xeon).", "r²SCAN bands and permittivity of a strained layer in the DFT code, 2 runs (20 atoms): 43 to 171 s each on 16 vCPUs (AMD EPYC, Intel Xeon).", "r²SCAN, HSE06, dielectric-dependent hybrid and spin–orbit levels of a strained layer in the DFT code, 2 runs (20 atoms): 99 to 383 s each on 16 vCPUs (AMD EPYC, Intel Xeon).", "r²SCAN relaxation of the superlattice (120 atoms): 511 s on 16 vCPUs (Intel Xeon)."]}